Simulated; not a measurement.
{"formula": "ScPSe3S", "space_group": "P-1", "property": "infrared spectrum", "method": {"name": "r²SCAN+rVV10, from the harmonic vibrations at Γ and the Born charges, with the response to a field in r²SCAN", "program": "dft", "known_error": "In our tests of r²SCAN on 200 measured infrared and Raman lines of 41 crystals, half of the frequencies were within 1.6% and nine in ten within 7%, soft ones worst, but no intensity was compared with a measurement."}, "notes": ["By symmetry, the optical modes are 18Ag, seen in Raman spectra alone; and 15Au, seen in infrared spectra alone.", "Only a few kinds of bond are examined in naming a mode's motion, so it may also stretch others.", "The lines are at their harmonic, transverse frequencies. Stability away from Γ wasn't calculated. Intensities are areas, averaged over directions and for a mole of the formula as it's written. A relative one has the largest as 100, and is null where symmetry forbids the line. Only the main shares of the kinetic energy are given.", "The remaining notes are on the crystal's structure and ground state.", "The gap in r²SCAN+rVV10 is typically 20 to 30% too narrow, by our tests."], "structure": {"cell": {"a": 6.499, "b": 6.728, "c": 6.955, "alpha": 84.63, "beta": 89.45, "gamma": 78.54}, "sites": [["Sc", "2i", 0.2114, 0.1869, 0.0653], ["P", "2i", 0.3133, 0.7764, 0.8094], ["Se", "2i", 0.0642, 0.0531, 0.7401], ["Se", "2i", 0.119, 0.5439, 0.787], ["Se", "2i", 0.4127, 0.2636, 0.374], ["S", "2i", 0.4138, 0.7886, 0.0874]], "relaxed_in": "r²SCAN+rVV10", "starting_structure": "a calculated one from the Open Quantum Materials Database"}, "values": {"infrared_active_lines": 15, "strongest_line_cm-1": 463, "its_intensity_km_per_mol": 463, "total_intensity_km_per_mol": 1803, "highest_polar_longitudinal_frequency_cm-1": 535, "lines": [{"frequency_cm-1": 61, "symmetry": "Au", "relative_intensity": 0, "raman_active": false, "kinetic_energy": "Se 92%", "motion": "turns PSe₃S groups"}, {"frequency_cm-1": 69, "symmetry": "Ag", "relative_intensity": null, "raman_active": true, "kinetic_energy": "Se 86%", "motion": "shifts PSe₃S groups"}, {"frequency_cm-1": 74, "symmetry": "Ag", "relative_intensity": null, "raman_active": true, "kinetic_energy": "Se 85%", "motion": "shifts PSe₃S groups"}, {"frequency_cm-1": 87, "symmetry": "Ag", "relative_intensity": null, "raman_active": true, "kinetic_energy": "Se 84%", "motion": "turns PSe₃S groups"}, {"frequency_cm-1": 89, "symmetry": "Au", "relative_intensity": 4, "raman_active": false, "kinetic_energy": "Se 92%", "motion": "turns PSe₃S groups"}, {"frequency_cm-1": 99, "symmetry": "Ag", "relative_intensity": null, "raman_active": true, "kinetic_energy": "Se 91%"}, {"frequency_cm-1": 105, "symmetry": "Ag", "relative_intensity": null, "raman_active": true, "kinetic_energy": "Se 67%"}, {"frequency_cm-1": 116, "symmetry": "Ag", "relative_intensity": null, "raman_active": true, "kinetic_energy": "Se 67%, Sc 22%", "motion": "bends PSe₃S groups"}, {"frequency_cm-1": 119, "symmetry": "Au", "relative_intensity": 8, "raman_active": false, "kinetic_energy": "Se 71%, S 20%", "motion": "bends PSe₃S groups"}, {"frequency_cm-1": 121, "symmetry": "Ag", "relative_intensity": null, "raman_active": true, "kinetic_energy": "Se 75%", "motion": "bends PSe₃S groups"}, {"frequency_cm-1": 135, "symmetry": "Au", "relative_intensity": 0, "raman_active": false, "kinetic_energy": "Se 90%", "motion": "turns PSe₃S groups"}, {"frequency_cm-1": 142, "symmetry": "Au", "relative_intensity": 8, "raman_active": false, "kinetic_energy": "Se 46%, Sc 27%", "motion": "bends PSe₃S groups"}, {"frequency_cm-1": 151, "symmetry": "Ag", "relative_intensity": null, "raman_active": true, "kinetic_energy": "Se 80%", "motion": "stretches Sc–Se"}, {"frequency_cm-1": 152, "symmetry": "Au", "relative_intensity": 2, "raman_active": false, "kinetic_energy": "Se 79%", "motion": "bends PSe₃S groups"}, {"frequency_cm-1": 161, "symmetry": "Ag", "relative_intensity": null, "raman_active": true, "kinetic_energy": "Sc 68%, Se 28%", "motion": "stretches Sc–Se"}, {"frequency_cm-1": 180, "symmetry": "Ag", "relative_intensity": null, "raman_active": true, "kinetic_energy": "Se 68%, Sc 17%", "motion": "bends PSe₃S groups"}, {"frequency_cm-1": 185, "symmetry": "Au", "relative_intensity": 10, "raman_active": false, "kinetic_energy": "Se 54%, Sc 24%", "motion": "bends PSe₃S groups"}, {"frequency_cm-1": 200, "symmetry": "Au", "relative_intensity": 31, "raman_active": false, "kinetic_energy": "Se 45%, Sc 44%", "motion": "stretches Sc–Se"}, {"frequency_cm-1": 211, "symmetry": "Ag", "relative_intensity": null, "raman_active": true, "kinetic_energy": "Sc 47%, Se 43%", "motion": "stretches Sc–Se"}, {"frequency_cm-1": 224, "symmetry": "Au", "relative_intensity": 42, "raman_active": false, "kinetic_energy": "S 46%, Sc 45%", "motion": "stretches Sc–S and Sc–Se"}, {"frequency_cm-1": 232, "symmetry": "Ag", "relative_intensity": null, "raman_active": true, "kinetic_energy": "S 81%", "motion": "bends PSe₃S groups"}, {"frequency_cm-1": 243, "symmetry": "Ag", "relative_intensity": null, "raman_active": true, "kinetic_energy": "Sc 70%, Se 25%", "motion": "stretches Sc–Se"}, {"frequency_cm-1": 256, "symmetry": "Au", "relative_intensity": 44, "raman_active": false, "kinetic_energy": "Sc 60%, Se 27%", "motion": "stretches Sc–Se"}, {"frequency_cm-1": 259, "symmetry": "Ag", "relative_intensity": null, "raman_active": true, "kinetic_energy": "S 77%, Sc 19%", "motion": "bends PSe₃S groups"}, {"frequency_cm-1": 266, "symmetry": "Au", "relative_intensity": 56, "raman_active": false, "kinetic_energy": "S 64%, Sc 21%", "motion": "bends PSe₃S groups"}, {"frequency_cm-1": 281, "symmetry": "Ag", "relative_intensity": null, "raman_active": true, "kinetic_energy": "Se 52%, S 34%", "motion": "stretches P–Se symmetrically"}, {"frequency_cm-1": 291, "symmetry": "Au", "relative_intensity": 6, "raman_active": false, "kinetic_energy": "Se 42%, S 34%, Sc 15%", "motion": "stretches P–Se symmetrically"}, {"frequency_cm-1": 409, "symmetry": "Au", "relative_intensity": 50, "raman_active": false, "kinetic_energy": "P 81%, Se 17%", "motion": "stretches P–Se antisymmetrically"}, {"frequency_cm-1": 416, "symmetry": "Ag", "relative_intensity": null, "raman_active": true, "kinetic_energy": "P 79%, Se 17%", "motion": "stretches P–Se antisymmetrically"}, {"frequency_cm-1": 463, "symmetry": "Au", "relative_intensity": 100, "raman_active": false, "kinetic_energy": "P 83%, Se 15%", "motion": "stretches P–Se antisymmetrically"}, {"frequency_cm-1": 475, "symmetry": "Ag", "relative_intensity": null, "raman_active": true, "kinetic_energy": "P 80%, Se 16%", "motion": "stretches P–Se antisymmetrically"}, {"frequency_cm-1": 524, "symmetry": "Ag", "relative_intensity": null, "raman_active": true, "kinetic_energy": "P 59%, S 38%", "motion": "stretches P–S"}, {"frequency_cm-1": 527, "symmetry": "Au", "relative_intensity": 28, "raman_active": false, "kinetic_energy": "P 58%, S 39%", "motion": "stretches P–S"}]}, "ground_state": {"method": "r²SCAN+rVV10", "program": "dft", "energy_above_hull_meV_per_atom": 5, "magnetic_order": "none"}, "notes_on_the_results": {"notes": ["The Born charges, as means over directions and each element's atoms, are 3.08 for Sc, 2.36 for P, −1.34 for Se and −1.43 for S. A line's dipole needn't follow from the mean Born charges, since their principal values run from 1.84 to 4.15 for Sc, from 1.05 to 3.80 for P, from −2.33 to −0.33 for Se and from −2.11 to −0.64 for S."]}, "run_times": {"this_property": ["r²SCAN+rVV10 finite-difference Γ-point phonons with their ground state (12 atoms, 60 k-points): 2.5 min on 16 vCPUs (AMD EPYC).", "r²SCAN DFPT permittivity and Born charges with their ground state (12 atoms, 60 k-points, further k-points of its own for the field's response): 49 s on 16 vCPUs (AMD EPYC).", "Together these used 54 vCPU-minutes."]}}